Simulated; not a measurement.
{"formula": "La3FeAl3Ge2", "space_group": "P-62m", "property": "magnetic moments under pressure", "method": {"name": "r²SCAN, from cells of slightly less and more volume with the shape and atoms relaxed, at 0 K", "program": "dft", "known_error": "In our tests of r²SCAN on three strongly magnetic metals, the net moment's fall with pressure was within 12% of the measured one in two of them, but three times too small in YFe₂, and in 29 crystals whose d ln m/d ln V was 1 or more, another meta-GGA found no magnetic order in half, and typically differed by a factor of two in the rest."}, "notes": ["The remaining notes are on the crystal's structure and ground state.", "r²SCAN puts the magnetic metals Cr, Fe and Co too low in energy beside many of their compounds, so one that has been made can seem unstable, most of all where that element is among its competing phases.", "r²SCAN can give a metal moments that are too large, or that the real one lacks, and can choose the wrong order."], "caution": "Some of these results are doubtful; see the notes after them.", "values": {"log_moment_slope_with_log_volume": 0.78, "hydrostatic_bulk_modulus_GPa": 69.5}, "structure": {"cell": {"a": 7.311, "c": 4.377}, "sites": [["La", "3f", 0.4056, 0, 0], ["Fe", "1a", 0, 0, 0], ["Al", "3g", 0.7821, 0, 0.5], ["Ge", "2d", "1/3", "2/3", 0.5]], "relaxed_in": "r²SCAN", "starting_structure": "a calculated one from the Alexandria database"}, "ground_state": {"method": "r²SCAN", "program": "dft", "energy_above_hull_meV_per_atom": 66, "magnetic_order": "antiferromagnetic"}, "notes_on_the_results": {"notes": ["With 2% less and more volume (steps of 0.02 in ln V), and the shape and atoms relaxed, in the same magnetic order, the pressure changes by +1.44 and −1.34 GPa, which is a bulk modulus of 69.5 GPa. Each 1% of volume changes a by 0.43% and c by 0.15%.", "The integral of the spin density's size, which is 0.38 μB per atom, changes by −1.62% when squeezed and by +1.51% when stretched, so d ln m/d ln V is 0.78.", "Its elastic constants didn't settle whether the structure is mechanically stable, and these results are for it with its symmetry kept."]}, "run_times": {"this_property": ["r²SCAN relaxation in a fixed cell, 5 runs (18 atoms, 294 k-points, spin-polarised): from 25 s (1 step) to 70 s (4 steps) on 16 vCPUs (AMD EPYC), summing to 3.5 min."]}}